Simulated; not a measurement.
{"series": "decomposition of an adsorbed fragment, as the site's atoms change (reaction: SiH₂* → SiH* + H*; crystal: Si; face: (001)-2×1; cover of the other sites: none; site: neighbouring atoms of two dimers in one row, bridged)", "what_changes": "the site's atoms", "about": "These values are gathered from the members' own records, and the series may have further members that aren't given here. A pair of members is compared in the methods that have both. The methods disagree on it if two put it in opposite orders, each by more than any stated margin, and it's otherwise too close to tell if one is within that margin. Signs are counted likewise. A percentage is null where the mean size is within the margin. Agreement between methods doesn't show that they're right.", "quantities": [{"quantity": "the barrier from the lowest earlier minimum on the surface to the saddle, in eV", "methods_and_checks": ["Plane-wave PAW DFT on slabs in the DFT code, with no zero-point terms. A learned potential proposed the structures, r²SCAN+rVV10 converged them, and any other method is a single point on those. This sort of step missed our check against measurements. Against a barrier that we estimated from the measured lifetime of SiH₃ on Si(001) and an assumed prefactor, with zero-point terms added and the lowest of our mechanisms, r²SCAN+rVV10 was 0.34 eV too low (36% of its size). On the same structures the error was 0.34 eV (37%) in HSE06-D3(BJ), 0.53 eV (56%) in rev-vdW-DF2, 0.40 eV (43%) in RPBE. RPBE has no dispersion term, so can put a state that dispersion binds, as it does a large adsorbed molecule, far too high. The methods' agreement is therefore also counted without it."], "members": [{"member": "bridging neighbouring atoms of two dimers in one row (Ge and Ge)", "note": "Its own record lists a doubt.", "r²SCAN+rVV10": 1.02, "HSE06-D3(BJ)": 1.15, "rev-vdW-DF2": 0.73, "RPBE": 0.79}, {"member": "bridging neighbouring atoms of two dimers in one row (Si and Ge)", "note": "Its own record lists a doubt.", "r²SCAN+rVV10": 1.0, "HSE06-D3(BJ)": 1.02, "rev-vdW-DF2": 0.69, "RPBE": 0.74}, {"member": "bridging neighbouring atoms of two dimers in one row (Si and Si)", "note": "Its own record lists a doubt.", "r²SCAN+rVV10": 1.02, "HSE06-D3(BJ)": 1.14, "rev-vdW-DF2": 0.75, "RPBE": 0.79}], "agreement": {"margin": 0.03, "all methods but RPBE": {"on_each_member's_sign": {"agree": 3, "disagree": 0}, "on_each_pair's_order": {"agree": 0, "disagree": 0, "too_close_to_tell": 3}}, "all methods": {"on_each_member's_sign": {"agree": 3, "disagree": 0}, "on_each_pair's_order": {"agree": 0, "disagree": 0, "too_close_to_tell": 3}}, "HSE06-D3(BJ) against r²SCAN+rVV10": {"on_each_member's_sign": {"agree": 3, "disagree": 0}, "on_each_pair's_order": {"agree": 0, "disagree": 0, "too_close_to_tell": 3}, "mean_difference": 0.09, "mean_absolute_difference_as_percent_of_the_mean_size": 8.9, "mean_absolute_difference_in_changes_between_members_as_percent_of_their_mean_size": null}, "rev-vdW-DF2 against r²SCAN+rVV10": {"on_each_member's_sign": {"agree": 3, "disagree": 0}, "on_each_pair's_order": {"agree": 0, "disagree": 0, "too_close_to_tell": 3}, "mean_difference": -0.29, "mean_absolute_difference_as_percent_of_the_mean_size": 28.6, "mean_absolute_difference_in_changes_between_members_as_percent_of_their_mean_size": null}, "RPBE against r²SCAN+rVV10": {"on_each_member's_sign": {"agree": 3, "disagree": 0}, "on_each_pair's_order": {"agree": 0, "disagree": 0, "too_close_to_tell": 3}, "mean_difference": -0.24, "mean_absolute_difference_as_percent_of_the_mean_size": 23.7, "mean_absolute_difference_in_changes_between_members_as_percent_of_their_mean_size": null}}}, {"quantity": "the largest rise on the whole way from the reactants to the products, any desorption included, in eV", "methods_and_checks": ["Plane-wave PAW DFT on slabs in the DFT code, with no zero-point terms. A learned potential proposed the structures, r²SCAN+rVV10 converged them, and any other method is a single point on those. This sort of step missed our check against measurements. Against a barrier that we estimated from the measured lifetime of SiH₃ on Si(001) and an assumed prefactor, with zero-point terms added and the lowest of our mechanisms, r²SCAN+rVV10 was 0.34 eV too low (36% of its size). On the same structures the error was 0.34 eV (37%) in HSE06-D3(BJ), 0.53 eV (56%) in rev-vdW-DF2, 0.40 eV (43%) in RPBE. RPBE has no dispersion term, so can put a state that dispersion binds, as it does a large adsorbed molecule, far too high. The methods' agreement is therefore also counted without it."], "members": [{"member": "bridging neighbouring atoms of two dimers in one row (Ge and Ge)", "note": "Its own record lists a doubt.", "r²SCAN+rVV10": 1.02, "HSE06-D3(BJ)": 1.15, "rev-vdW-DF2": 0.73, "RPBE": 0.79}, {"member": "bridging neighbouring atoms of two dimers in one row (Si and Ge)", "note": "Its own record lists a doubt.", "r²SCAN+rVV10": 1.0, "HSE06-D3(BJ)": 1.02, "rev-vdW-DF2": 0.69, "RPBE": 0.74}, {"member": "bridging neighbouring atoms of two dimers in one row (Si and Si)", "note": "Its own record lists a doubt.", "r²SCAN+rVV10": 1.02, "HSE06-D3(BJ)": 1.14, "rev-vdW-DF2": 0.75, "RPBE": 0.79}], "agreement": {"margin": 0.03, "all methods but RPBE": {"on_each_member's_sign": {"agree": 3, "disagree": 0}, "on_each_pair's_order": {"agree": 0, "disagree": 0, "too_close_to_tell": 3}}, "all methods": {"on_each_member's_sign": {"agree": 3, "disagree": 0}, "on_each_pair's_order": {"agree": 0, "disagree": 0, "too_close_to_tell": 3}}, "HSE06-D3(BJ) against r²SCAN+rVV10": {"on_each_member's_sign": {"agree": 3, "disagree": 0}, "on_each_pair's_order": {"agree": 0, "disagree": 0, "too_close_to_tell": 3}, "mean_difference": 0.09, "mean_absolute_difference_as_percent_of_the_mean_size": 8.9, "mean_absolute_difference_in_changes_between_members_as_percent_of_their_mean_size": null}, "rev-vdW-DF2 against r²SCAN+rVV10": {"on_each_member's_sign": {"agree": 3, "disagree": 0}, "on_each_pair's_order": {"agree": 0, "disagree": 0, "too_close_to_tell": 3}, "mean_difference": -0.29, "mean_absolute_difference_as_percent_of_the_mean_size": 28.6, "mean_absolute_difference_in_changes_between_members_as_percent_of_their_mean_size": null}, "RPBE against r²SCAN+rVV10": {"on_each_member's_sign": {"agree": 3, "disagree": 0}, "on_each_pair's_order": {"agree": 0, "disagree": 0, "too_close_to_tell": 3}, "mean_difference": -0.24, "mean_absolute_difference_as_percent_of_the_mean_size": 23.7, "mean_absolute_difference_in_changes_between_members_as_percent_of_their_mean_size": null}}}, {"quantity": "the reaction energy, in eV", "methods_and_checks": ["Plane-wave PAW DFT on slabs in the DFT code, with no zero-point terms. A learned potential proposed the structures, r²SCAN+rVV10 converged them, and any other method is a single point on those. This sort of step missed our check against measurements. Against a barrier that we estimated from the measured lifetime of SiH₃ on Si(001) and an assumed prefactor, with zero-point terms added and the lowest of our mechanisms, r²SCAN+rVV10 was 0.34 eV too low (36% of its size). On the same structures the error was 0.34 eV (37%) in HSE06-D3(BJ), 0.53 eV (56%) in rev-vdW-DF2, 0.40 eV (43%) in RPBE. RPBE has no dispersion term, so can put a state that dispersion binds, as it does a large adsorbed molecule, far too high. The methods' agreement is therefore also counted without it."], "members": [{"member": "bridging neighbouring atoms of two dimers in one row (Ge and Ge)", "note": "Its own record lists a doubt.", "r²SCAN+rVV10": -0.46, "HSE06-D3(BJ)": -0.46, "rev-vdW-DF2": -0.65, "RPBE": -0.54}, {"member": "bridging neighbouring atoms of two dimers in one row (Si and Ge)", "note": "Its own record lists a doubt.", "r²SCAN+rVV10": -0.45, "HSE06-D3(BJ)": -0.44, "rev-vdW-DF2": -0.63, "RPBE": -0.54}, {"member": "bridging neighbouring atoms of two dimers in one row (Si and Si)", "note": "Its own record lists a doubt.", "r²SCAN+rVV10": -0.42, "HSE06-D3(BJ)": -0.4, "rev-vdW-DF2": -0.58, "RPBE": -0.48}], "agreement": {"margin": 0.03, "all methods but RPBE": {"on_each_member's_sign": {"agree": 3, "disagree": 0}, "on_each_pair's_order": {"agree": 1, "disagree": 0, "too_close_to_tell": 2}}, "all methods": {"on_each_member's_sign": {"agree": 3, "disagree": 0}, "on_each_pair's_order": {"agree": 1, "disagree": 0, "too_close_to_tell": 2}}, "HSE06-D3(BJ) against r²SCAN+rVV10": {"on_each_member's_sign": {"agree": 3, "disagree": 0}, "on_each_pair's_order": {"agree": 1, "disagree": 0, "too_close_to_tell": 2}, "mean_difference": 0.01, "mean_absolute_difference_as_percent_of_the_mean_size": 2.3, "mean_absolute_difference_in_changes_between_members_as_percent_of_their_mean_size": null}, "rev-vdW-DF2 against r²SCAN+rVV10": {"on_each_member's_sign": {"agree": 3, "disagree": 0}, "on_each_pair's_order": {"agree": 1, "disagree": 0, "too_close_to_tell": 2}, "mean_difference": -0.177, "mean_absolute_difference_as_percent_of_the_mean_size": 39.8, "mean_absolute_difference_in_changes_between_members_as_percent_of_their_mean_size": null}, "RPBE against r²SCAN+rVV10": {"on_each_member's_sign": {"agree": 3, "disagree": 0}, "on_each_pair's_order": {"agree": 1, "disagree": 0, "too_close_to_tell": 2}, "mean_difference": -0.0767, "mean_absolute_difference_as_percent_of_the_mean_size": 17.3, "mean_absolute_difference_in_changes_between_members_as_percent_of_their_mean_size": null}}}]}